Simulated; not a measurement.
{"formula": "WSe2", "space_group": "C2/m", "property": "one free layer's structure and bands, and the energy to peel it off the crystal", "method": {"name": "r²SCAN+rVV10", "program": "dft", "known_error": "In our tests its exfoliation energies lay within the wide scatter of measurements for three crystals and 35% under the one measurement for a fourth, and of gapless layers only graphene has been compared, whose work function it put 0.3 eV too low."}, "notes": ["The layer's values leave out spin–orbit coupling.", "The shortest contact between the crystal's layers is Se–Se.", "The layer was relaxed with about 14 Å of vacuum between its images, keeping its symmetry, and wasn't tested for distortions or unstable vibrations. Its cell is converged to about 0.3% by its stress, with any steps made between relaxations in fixed cells.", "The space group and the ground state are the bulk crystal's, as are the sizes of the errors in the later notes, though their warnings about the method hold for the layer too."], "caution": "The crystal's structure or ground state is in some doubt; see the notes after the results.", "values": {"exfoliation_energy_meV_per_Å2": 20.7, "exfoliation_energy_meV_per_atom": 67, "layer_band_gap_eV": 0.0, "layer_work_function_eV": 5.21, "layer_magnetic_order": "none", "layer_thickness_between_outermost_nuclei_Å": 3.75, "layer_strain_when_freed_percent": {"least": -0.3, "greatest": -0.1}, "layer_spacing_in_the_crystal_Å": 6.62, "shortest_contact_between_layers_Å": 3.77}, "structure": {"free_layer": {"layer_group_in_its_standard_setting": "p2_1/m11", "cell": {"a": 3.288, "b": 5.901, "gamma": 90.0}, "columns": ["element", "x", "y", "height_Å"], "atoms": [["W", 0.25, 0.811, -0.084], ["W", 0.75, 0.189, 0.084], ["Se", 0.75, 0.9151, -1.877], ["Se", 0.25, 0.4226, -1.395], ["Se", 0.75, 0.5774, 1.395], ["Se", 0.25, 0.0849, 1.877]], "relaxed_in": "r²SCAN+rVV10"}, "bulk_crystal": {"cell": {"a": 13.57, "b": 3.297, "c": 5.905, "beta": 102.6}, "sites": [["W", "4i", 0.2437, 0, 0.3078], ["Se", "4i", 0.1451, 0, 0.8701], ["Se", "4i", 0.3916, 0, 0.6567]], "relaxed_in": "r²SCAN+rVV10", "starting_structure": "a calculated one from the Alexandria database"}}, "ground_state": {"method": "r²SCAN+rVV10", "program": "dft", "energy_above_hull_meV_per_atom": 97, "magnetic_order": "none"}, "notes_on_the_results": {"notes": ["The layer's bands touch or nearly do, so in this method any gap is under 0.05 eV.", "The remaining notes are on the crystal's structure and ground state.", "The crystal lies 97 meV per atom above another structure of this formula, a measured one (COD 9012193) in space group P6_3/mmc.", "The ground state's bands, in r²SCAN+rVV10, touch or overlap only slightly, and that functional can close a real gap."]}, "run_times": {"this_property": ["r²SCAN+rVV10 single point, 10 runs (6 atoms): from 8 s (170 k-points, spin-polarised, cell with vacuum) to 59 s (1,700 k-points) on 16 vCPUs, summing to 5.8 min.", "r²SCAN+rVV10 single point, 2 runs (6 atoms, 170 k-points, cell with vacuum): 21 to 37 s each on 4 vCPUs (Intel Xeon).", "r²SCAN+rVV10 relaxation in a fixed cell, 4 runs (6 atoms, 170 k-points, cell with vacuum): from 11 s (4 steps) to 24 s (5 steps) on 16 vCPUs (Intel Xeon), summing to 68 s.", "r²SCAN+rVV10 single point with band energies, 3 runs (6 atoms, 170 k-points, cell with vacuum): from 12 s (bands at 212 k-points) to 13 s (bands at 60 k-points) on 16 vCPUs (Intel Xeon), summing to 37 s.", "Together these used 2.1 vCPU-hours."]}}